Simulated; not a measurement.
{"fragment": "SiH2Cl2", "formula": "SiH2Cl2", "covered_by": "Co*, 24 in the cell, or 20.5 a nm²", "face": "CoSi(100)", "about": "Part of a network of reactions for the thermal atomic layer deposition of CoSi on itself. The slab was cut from the crystal at rev-vdW-DF2's lattice (a = 4.419 Å), and is 7.5 Å thick, with its lowest 50% of atoms held and Co and Si outermost. In rev-vdW-DF2 it had the lowest surface energy, by only 1 to 3%, of 29 endings of 6 low-index faces that aren't polar, each in its smallest cell, at chemical potentials midway between those of the film's equilibria with its two neighbouring solids. In rev-vdW-DF2's tests of this slab with Cl, CO and an adatom, a finer k-mesh than the energies' moved an energy of adsorption by up to 0.008 eV (0.5%), a wider cell (where the site was the same) by 0.005 eV (0.3%), and more held layers by 0.01 eV (0.7%), where the percentages are of those energies' mean size. The clean slab has no moment in rev-vdW-DF2, but r²SCAN+rVV10 has a magnetic state that is 20 meV an atom lower, which isn't used.", "method": "Plane-wave PAW DFT in our DFT code. rev-vdW-DF2 made the structures and vibrations, from starts that learned potentials proposed, and r²SCAN+rVV10, optB88-vdW and RPBE are single points on those structures. optB88-vdW is close kin to rev-vdW-DF2, so their agreement shows little. RPBE has no dispersion, so it binds large fragments too weakly, to the slab and to each other. A star marks what is adsorbed. Energies are electronic, with no zero-point energy unless they say so. PET-MAD ran with D3 dispersion. The slab is Co48Si48, with its lowest 48 atoms held, in a cell of 1.17 nm² by 27.5 Å, with a dipole correction. Its k-mesh is 2×2 shifted for structures and 3×3 for energies, which are extrapolated from a Gaussian smearing of 0.2 eV. Each energy had a search for lower electronic states. rev-vdW-DF2's also tested for a magnet, and the other methods have spin only where it found one. In a bond or a structure the slab's atoms are marked (s) and the layer's (l), and z is from the slab's highest atom under the layer alone. Atoms count as bonded within 1.22 times the sum of their covalent radii plus 0.1 Å, and hollows of different stacking aren't told apart. Wavenumbers are with the slab held still, so by the reduced mass the stretch of a bond to one of its atoms is too low, by up to about half where that atom is much the lighter. The layer is held still too, so the stretch of a heavy atom's bond to one of its light atoms can be several times too low. The layer serves as the surface. Its atoms stay near their places in the lowest arrangement found in which all touch the slab, and none of the slab's moves by over about 1.8 Å. Each energy is taken against that layer alone. Whatever the equation names is added to the whole layer. Whether such a layer would form, or last at a process's temperature, isn't tested here.", "the_layer_alone_in_rev-vdW-DF2": {"copies_by_their_bonds": {"Co to 1 Co and 1 Si": 12, "Co to 2 Co and 3 Si": 6, "Co to 3 Co and 2 Si": 6}, "contacts_of_bonding_length_between_copies": {"Co–Co": 72}}, "known_errors": ["Against 9 binding energies of H, O and small molecules on Ru, Rh and Ir, derived from measurements, the mean absolute error was 0.33 eV (29% of the mean size) in rev-vdW-DF2, 0.49 (43%) in r²SCAN+rVV10, 0.33 (29%) in optB88-vdW and 0.29 (25%) in RPBE. In rev-vdW-DF2, all of them were too strong. RPBE's error is mostly that of NH₃ and two alkanes, which it binds too weakly or not at all. In rev-vdW-DF2, 7 differences between them of over 0.2 eV (0.61 on average) were 25% off, and 100% had the right sign. So rev-vdW-DF2 missed our pass mark (0.2 eV and 25%, with differences under 50% off and 85% right in sign). Trends between faces are barely tested. No measured case had a halogen, a precursor or a large ligand, or was on Mo or a compound.", "That check is of clean faces. Among spectators only two values were checked, water's binding among O on Ru and CO's barrier to burning among O on Rh (with 0.44 of a layer, against the measured 0.5), and the mean absolute error was 0.18 eV (20% of the mean size) in rev-vdW-DF2, 0.33 (37%) in r²SCAN+rVV10, 0.18 (21%) in optB88-vdW and 0.27 (30%) in RPBE. These are too few for a pass.", "A lower arrangement may exist. A fragment that is no step's reactant has seldom had such a start.", "Of 161 random states and tops on covered faces, a search twice as long from another seed found one lower by over 0.1 eV for 29 (18%), by 1.12 eV at most, and only a higher one for 25. It found one for 1 of the 2 that had none.", "In 14 random cases with no spin in the narrower cells, VASP's r²SCAN+rVV10 gave the saddles' heights over their two ends within 0.008 eV of this program's on average (1.0% of their mean size), and 0.04 eV at worst."], "search": "The learned potential PET-MAD relaxed 112 starts, and then 64 changes to the lowest. The starts brought the free molecule down onto the layer, so a lower form may lie behind a barrier. Another learned potential relaxed the lowest again, with more starts. DFT relaxed 3 of the proposed structures.", "reaction": "SiH2Cl2(g) → SiH2Cl2*", "its_energy_eV": {"covered": {"rev-vdW-DF2": -0.67, "optB88-vdW": -0.72, "RPBE": 0.31, "signs": "differ, but only by RPBE's"}, "clean": {"rev-vdW-DF2": -1.66, "r²SCAN+rVV10": -1.88, "optB88-vdW": -1.6, "RPBE": -0.72}}, "rise_from_the_clean_face_eV": {"rev-vdW-DF2": 0.99, "optB88-vdW": 0.88, "RPBE": 1.03, "range": "0.15 eV, 16% of their mean size (0.11 eV without RPBE)", "signs": "agree"}, "in_rev-vdW-DF2": {"bonded": "Cl to 1 Co (×2)", "bonded_on_the_clean_face": "Si to 1 Co; H to 1 Co; Cl to 1 Co", "bonds_to_the_slab_Å": {"Cl1–Co(l)": [2.44], "Cl5–Co(l)": [2.47]}, "own_bonds_Å": {"Cl1–Si2": 2.08, "Si2–H3": 1.48, "Si2–H4": 1.48, "Si2–Cl5": 2.08}, "bader_charge_e": -0.01, "bader_charges_e": {"Cl1": -0.73, "Si2": 2.69, "H3": -0.62, "H4": -0.62, "Cl5": -0.73}, "work_function_eV": {"the_layer_alone": 5.01, "with_it": 4.18}, "moment_of_the_cell_μB": {"the_layer_alone": 41.32, "with_it": 40.56}, "wavenumbers_cm-1": "34 41 47 87 104 115 176 464 502 535 645 784 852 2177 2214", "structure_Å": "Cl1 0.00 0.00 4.60; Si2 1.52 -1.29 5.22; H3 1.48 -1.32 6.70; H4 2.79 -0.88 4.59; Cl5 1.03 -3.21 4.57; Co(l) 0.02 -0.40 2.19; Co(l) 0.85 -2.72 2.15"}, "notes": ["SiH2Cl2* is bound differently on the clean face (Si to 1 Co; H to 1 Co; Cl to 1 Co), so the two faces' values are of unlike states."], "doubts": ["Some of these results are doubtful; see the notes after them."], "notes_on_the_results": {"doubts": ["SiH2Cl2* has a moment, but r²SCAN+rVV10 would make the whole slab a magnet. So that method ran without spin, and its energy includes rev-vdW-DF2's change with spin, of -4.69 eV.", "On PET-MAD 111 of 112 starts of SiH2Cl2* broke up, so it may split as it lands. Its state is only the lowest that stayed whole.", "In rev-vdW-DF2 1 of 3 starts of SiH2Cl2* on the clean face didn't stay as they were. The lowest of those became SiHCl2* + H*, 0.18 eV above the given state, which may be short-lived.", "On PET-MAD 21 of 112 starts of SiH2Cl2* on the clean face broke up, so it may split as it lands. Its state is only the lowest that stayed whole.", "The layer alone has a moment, but r²SCAN+rVV10 would make the whole slab a magnet. So that method ran without spin, and its energy includes rev-vdW-DF2's change with spin, of -4.89 eV."]}, "run_times": ["a search for a fragment's layers with the learned potential PET-MAD (124 atoms): 4,373 s on 16 vCPUs (AMD EPYC).", "anneals by molecular dynamics, and relaxations with a learned potential, and not DFT (120 atoms): 119 s on one shared H100.", "relaxations with a learned potential, and not DFT, 2 runs (120 to 125 atoms): 2 to 24 s each on one shared H100.", "rev-vdW-DF2 relaxation of a slab in our DFT code, 7 runs (120 to 125 atoms): 285 to 724 s each on 16 vCPUs (AMD EPYC, Intel Xeon).", "rev-vdW-DF2 single point on a slab in our DFT code, with a search for lower electronic states, 3 runs (120 to 125 atoms): 258 to 782 s each on 32 vCPUs (AMD EPYC, Intel Xeon).", "a search for a fragment's poses with the learned potential PET-MAD (125 atoms): 3,074 s on 16 vCPUs (Intel Xeon).", "r²SCAN+rVV10 single point on a slab in our DFT code, with a search for lower electronic states, 2 runs (120 to 125 atoms): 289 to 1,004 s each on 16 vCPUs (AMD EPYC, Intel Xeon).", "rev-vdW-DF2 single point on a slab in our DFT code, with a search for lower electronic states, 3 runs (120 to 125 atoms): 96 to 682 s each on 16 vCPUs (AMD EPYC, Intel Xeon).", "optB88-vdW single point on a slab in our DFT code, with a search for lower electronic states, 2 runs (120 to 125 atoms): 281 to 600 s each on 32 vCPUs (AMD EPYC, Intel Xeon).", "RPBE single point on a slab in our DFT code, with a search for lower electronic states, 2 runs (120 to 125 atoms): 314 to 631 s each on 32 vCPUs (AMD EPYC, Intel Xeon).", "rev-vdW-DF2 force constants of an adsorbate by finite differences in our DFT code (125 atoms): 1,555 s on 16 vCPUs (AMD EPYC)."]}